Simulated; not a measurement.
{"series": "Capture at the levels of Ca_Al–Zn_Al in α-Al₂O₃", "what_changes": "the charge", "about": "These values are gathered from the members' own records, and the series may have further members that aren't given here. A pair of members is compared in the methods that have both. The methods disagree on it if two put it in opposite orders, each by more than any stated margin, and it's otherwise too close to tell if one is within that margin. Signs are counted likewise. A percentage is null where the mean size is within the margin. Agreement between methods doesn't show that they're right.", "quantities": [{"quantity": "the level above the valence band, in eV", "methods_and_checks": ["DFT, in supercells of 120 to 224 sites, with the screened hybrid HSE06, r²SCAN with 1/ε∞ of exact exchange (DD-r²SCAN), the middle-range hybrid HISS and plain r²SCAN. Each has its own band edges and its own curves, along the line between the two charges' minima. A small v is a vacancy. HSE06's levels passed their lab check, missing 55 measured ones, mostly in Si, Ge and GaN, by 0.13 eV on average (10% of the gap), while HISS's and r²SCAN's failed it. HSE06's differences within a host missed by 0.14 eV, nearly their own mean size, its only three in oxides were about 0.4 eV too shallow, and no gate oxide or silicon nitride was checked."], "members": [{"member": "(+2/+1)", "note": "Its own record has further notes. It's outside the gap in r²SCAN. The search for starts, in HSE06 or r²SCAN, met a state well under its own lowest Ca_Al–Zn_Al(+2), at this charge or another, in which the host had rearranged further or another defect had formed. That state wasn't taken as a start. The search for starts, in HSE06 or r²SCAN, met a state well under its own lowest Ca_Al–Zn_Al(+1), at this charge or another, in which the host had rearranged further or another defect had formed. That state wasn't taken as a start.", "HSE06": 0.28, "DD-r²SCAN": 1.22, "HISS": 0.68, "r²SCAN": -0.18}, {"member": "(+1/0)", "note": "Its own record has further notes. The search for starts, in HSE06 or r²SCAN, met a state well under its own lowest Ca_Al–Zn_Al(+1), at this charge or another, in which the host had rearranged further or another defect had formed. That state wasn't taken as a start.", "HSE06": 0.89, "DD-r²SCAN": 1.95, "HISS": 1.42}, {"member": "(0/-1)", "note": "Its own record has further notes.", "HSE06": 1.3, "DD-r²SCAN": 2.24, "HISS": 1.99, "r²SCAN": 0.09}, {"member": "(-1/-2)", "note": "Its own record has further notes.", "HSE06": 1.94, "DD-r²SCAN": 2.87, "HISS": 2.34, "r²SCAN": 1.43}]}, {"quantity": "the mean of the two charges' relaxation energies, in eV", "methods_and_checks": ["DFT, in supercells of 120 to 224 sites, with the screened hybrid HSE06, r²SCAN with 1/ε∞ of exact exchange (DD-r²SCAN), the middle-range hybrid HISS and plain r²SCAN. Each has its own band edges and its own curves, along the line between the two charges' minima. A small v is a vacancy. These missed their lab check: 20 in HSE06, mostly in GaN, were too large by 0.17 eV on average (53% of their mean), as an offset and not a factor, though changes within a host were good to 28%."], "members": [{"member": "(+2/+1)", "note": "Its own record has further notes. HSE06's, DD-r²SCAN's, HISS's and r²SCAN's rest on an extended curve.", "HSE06": 1.49, "DD-r²SCAN": 1.68, "HISS": 1.68, "r²SCAN": 0.81}, {"member": "(+1/0)", "note": "Its own record has further notes. HSE06's and r²SCAN's rest on an extended curve.", "HSE06": 1.58, "DD-r²SCAN": 1.81, "HISS": 1.79}, {"member": "(0/-1)", "note": "Its own record has further notes.", "HSE06": 3.44, "DD-r²SCAN": 3.96, "HISS": 4.1}, {"member": "(-1/-2)", "note": "Its own record has further notes.", "HSE06": 1.25, "DD-r²SCAN": 1.46, "HISS": 1.46, "r²SCAN": 0.81}]}, {"quantity": "the classical barrier to capturing a hole, in eV, where the level is in the gap and the curves give one under 2.5", "methods_and_checks": ["DFT, in supercells of 120 to 224 sites, with the screened hybrid HSE06, r²SCAN with 1/ε∞ of exact exchange (DD-r²SCAN), the middle-range hybrid HISS and plain r²SCAN. Each has its own band edges and its own curves, along the line between the two charges' minima. A small v is a vacancy. These missed their lab check: half of 16 in HSE06 were 0.12 to 2.3 eV where the measured activation energy is under 0.09, so a high one doesn't show that the real capture is slow."], "members": [{"member": "(+2/+1)", "note": "Its own record has further notes. HSE06's and DD-r²SCAN's rest on an extended curve.", "DD-r²SCAN": 0.02}, {"member": "(+1/0)", "note": "Its own record has further notes. HSE06's, DD-r²SCAN's and r²SCAN's rest on an extended curve.", "HSE06": 0.06, "DD-r²SCAN": 0.01, "HISS": 0.02}, {"member": "(0/-1)", "note": "Its own record has further notes.", "DD-r²SCAN": 0.06}, {"member": "(-1/-2)", "note": "Its own record has further notes. DD-r²SCAN's rests on an extended curve."}]}]}